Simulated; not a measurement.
{"formula": "KNpCl5", "space_group": "C2/c", "property": "magnetic ground state among collinear orders", "method": {"name": "r²SCAN+rVV10", "program": "dft", "known_error": "On compounds of Ce, Yb and the actinides in our tests, it told rightly whether a magnet has a net moment or is an antiferromagnet in 29 of 41, and gave moments to 30 of 43 that have no magnetic order."}, "notes": ["The moments are spins alone, and a site's is that within a sphere whose radius is about 0.4 of its atom's shortest bond.", "The values with spin–orbit coupling rest on a further run, with no atom moved and the spins started along c. All the others leave it out. A small change in an actinide's spin doesn't show that the coupling matters little.", "A partly filled 5f shell has several states in r²SCAN, and a calculation can end in one that is up to 0.1 eV per atom above the lowest, with another gap and another ranking of the magnetic orders.", "The moments on neptunium are the spins alone, without the orbital moment, which opposes the spin and is usually as large or larger. The real moments on neptunium, and their order, may be quite different, or they may vanish.", "r²SCAN puts the filled 5f levels of neptunium too high and the empty ones too low, so the real gap may be much wider than r²SCAN's, as it was by 1.5 to 2 eV in our tests of three dioxides."], "caution": "Some of these results are doubtful; see the notes after them.", "structure": {"cell": {"a": 11.565, "b": 7.648, "c": 10.732, "beta": 113.95}, "sites": [["K", "4e", 0, 0.4853, 0.25], ["Np", "4a", 0, 0, 0], ["Cl", "4e", 0, 0.0612, 0.25], ["Cl", "8f", 0.1026, 0.3038, 1.0211], ["Cl", "8f", 0.214, 0.1459, 0.6241]], "relaxed_in": "r²SCAN+rVV10", "starting_structure": "a calculated one from the Alexandria database"}, "values": {"magnetic_order": "antiferromagnetic", "kind_of_order_is_decided_in_this_method": true, "net_moment_μB_per_formula_unit": 0.0, "site_moments_μB": {"Np": [2.83, -2.83]}, "with_spin_orbit": {"sizes_of_spin_moments_μB": {"Np": 2.68}}, "without_it_on_the_same_k_points": {"sizes_of_spin_moments_μB": {"Np": 2.83}}, "list_of_orders": [{"order": "spins opposed in all of the Np–Np pairs at 5.37 Å and all at 6.93 Å", "energy_meV_per_magnetic_atom": -0.8}, {"order": "the ground state's order (spins opposed in all of the Np–Np pairs at 5.37 Å and none at 6.93 Å)", "energy_meV_per_magnetic_atom": -0.7}, {"order": "spins opposed in half of the Np–Np pairs at 5.37 Å and none at 6.93 Å", "energy_meV_per_magnetic_atom": -0.4}, {"order": "spins opposed in half of the Np–Np pairs at 5.37 Å and half at 6.93 Å", "energy_meV_per_magnetic_atom": -0.3}, {"order": "parallel spins", "energy_meV_per_magnetic_atom": 0}]}, "ground_state": {"method": "r²SCAN+rVV10", "program": "dft", "energy_above_hull_meV_per_atom": 45}, "notes_on_the_results": {"notes": ["By their coarse meshes of k-points, the list's energies can be several meV off.", "The lowest orders that were compared lie within 1 meV per magnetic atom of each other, so in this method the crystal would order only below about 10 K, if at all, unless other pairs of spins couple more strongly.", "The crystal's relaxation moved far from the starting structure.", "Spins are opposed in all of the Np–Np pairs at 5.37 Å and in none at 6.93 Å. The spins form alternating (001) layers, 4.9 Å apart. The pairs that Cl bridges at over 140° are Np–Cl–Np at 5.37 Å (160°), all opposed.", "This is the lowest state found from 12 collinear starts. The list's distances and energies, per Np, are from rougher runs with fewer k-points, on the structure relaxed from parallel spins. With the full k-points, and relaxed only where that promised a gain, this state lies 0.8 meV per Np below parallel spins. Relaxing this order promised next to no gain, so its structure is the one to which the parallel start relaxed. The order that is lowest in the list has no final run to set against this one, so the pattern of the opposed spins is in doubt. The list leaves out further states, from −0.3 up."]}}